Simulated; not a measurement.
{"formula": "VPt2", "space_group": "Immm", "property": "relaxed structure and ground state", "method": {"name": "LDA", "program": "dft", "in_general": "The crystal is relaxed with density functional theory in a plane-wave PAW code, using LDA, the local density approximation, with spin. DFT starts from a learned potential's guess (PET-MAD or PET-OMat) where that lies near the starting structure, and from the starting structure too where the guess goes far. A few collinear magnetic orders are tried wherever a moment survives, and the relaxation keeps the starting symmetry unless such an order lowers it. All this is at 0 K, for perfectly ordered crystals, without zero-point energy, spin–orbit coupling, a Hubbard U or long-range dispersion forces.", "caveats": ["Its PAW files were made for PBE, and in tests two programs' LDA formation energies typically differed by 0.01 eV per atom, and by 0.02 in oxides."]}, "structure": {"cell": {"a": 2.688, "b": 3.759, "c": 8.244}, "sites": [["V", "2a", 0, 0, 0], ["Pt", "4i", 0, 0, 0.3393]], "relaxed_in": "LDA", "starting_structure": "a measured one from the Crystallography Open Database", "before_relaxation": {"space_group": "Immm", "cell": {"a": 2.73, "b": 3.8, "c": 8.323}, "sites": [["V", "2a", 0, 0, 0], ["Pt", "4i", 0, 0, 0.341]]}}, "values": {"volume_Å3_per_atom": 13.89, "density_g_per_cm3": 17.58, "formation_energy_eV_per_atom": -0.58, "band_gap_eV": 0.0, "magnetic_order": "none"}, "measured": ["Measured at an unlisted temperature: a = 2.730 Å, b = 3.800 Å and c = 8.323 Å (Giessen and Grant, Journal of the Less-Common Metals 8, 114, 1965; COD 1538092). The relaxed volume is 3.5% smaller. In the measured cell, the relaxed fractional coordinates put every atom within 0.02 Å of its measured place."], "notes_on_the_results": {"notes": ["Relaxed VPt₂: space group Immm, 3 atoms in the primitive cell, 13.89 Å³ per atom, 17.58 g/cm³", "Neighbours: V has 10 Pt (8 at 2.66 and 2 at 2.80 Å) and 2 V at 2.69 Å [cuboctahedron]. Pt has 7 Pt (1 at 2.65, 2 at 2.69 and 4 at 2.74 Å) and 5 V (4 at 2.66 and 1 at 2.80 Å) [cuboctahedron].", "Formation energy: −0.580 eV per atom, from bcc V (space group Im-3m) and fcc Pt (space group Fm-3m).", "Magnetism: no moments. No lower state came from starting with parallel or opposed spins.", "Band gap (LDA): none, so it is a metal. The density of states at the Fermi level, averaged over about 0.1 eV, is 0.67 per eV per atom."]}, "run_times": {"this_calculation": ["LDA single point, 11 runs: from 4 s (3 atoms, 1,024 k-points, light settings) to 18 s (6 atoms, 512 k-points, spin-polarised, light settings) on 4 vCPUs, summing to 88 s.", "LDA relaxation (3 atoms, 960 k-points, 5 steps): 11 s on 4 vCPUs (Intel Xeon).", "LDA relaxation (3 atoms, 5,184 k-points, 6 steps): 14 s on 16 vCPUs (Intel Xeon).", "LDA single point with band energies (3 atoms, 1,125 k-points, bands at 711 k-points): 14 s on 4 vCPUs (Intel Xeon).", "Together these used 11 vCPU-minutes."]}}